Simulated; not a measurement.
{"formula": "Y2Se2S", "space_group": "Immm", "property": "band gap", "method": {"name": "HSE06, without phonons or spin–orbit coupling, but for the values that name the coupling", "program": "dft", "known_error": "In our tests on 150 semiconductors to which it gave 1 to 4 eV, HSE06 missed the measured gap by 0.3 eV on average, and was up to about 1 eV too narrow in ionic ones."}, "notes": ["In our tests on 16 gaps under 4 eV, HSE06 with the coupling was 0.2 eV narrower than measured on average, and it can be 1 eV narrower in an ionic crystal.", "Coordinates of k are in the reciprocal axes of the conventional cell."], "structure": {"cell": {"a": 3.971, "b": 5.656, "c": 12.222}, "sites": [["Y", "4i", 0, 0, 0.1567], ["Se", "4j", 0.5, 0, 0.3223], ["S", "2b", 0, 0.5, 0.5]], "relaxed_in": "r²SCAN+rVV10", "starting_structure": "a calculated one, made by putting other elements into a structure from the Materials Project or the Crystallography Open Database and relaxing it with the learned potential PET-OMat"}, "values": {"band_gap_eV": 1.85, "gap_type": "indirect", "valence_top_at": "Γ", "conduction_bottom_at": "zone-boundary point k = (0, 0, 1)", "least_direct_gap_eV": 2.33, "least_direct_gap_at": "zone-boundary point k = (0, 0, 1)", "band_gap_with_spin_orbit_eV": 1.78}, "ground_state": {"method": "r²SCAN+rVV10", "program": "dft", "energy_above_hull_meV_per_atom": 37, "band_gap_eV": 1.4, "magnetic_order": "none"}, "notes_on_the_results": {"notes": ["The gap with spin–orbit coupling is HSE06's, less the 0.07 eV that the coupling takes from the gap in r²SCAN on this structure.", "The remaining notes are on the crystal's structure and ground state.", "The crystal lies 37 meV per atom above another structure of this formula, one built by analogy with a form of Sm₂Se₂S, in space group Cmcm."]}, "run_times": {"this_property": ["HSE06 single point with band energies (5 atoms, 135 k-points, bands at 4 k-points): 15 s on 16 vCPUs (AMD EPYC).", "r²SCAN single point, 2 runs (5 atoms): 6 s (64 k-points) and 8 s (320 k-points) on 4 vCPUs (AMD EPYC).", "r²SCAN single point with band energies, 2 runs (5 atoms, 64 k-points): 5 s (bands at 8 k-points) and 10 s (bands at 96 k-points) on 4 vCPUs (AMD EPYC).", "r²SCAN+SOC single point with band energies (5 atoms, 64 k-points, with a search for the band edges over many further k-points): 8 s on 16 vCPUs (AMD EPYC).", "Together these used 8.1 vCPU-minutes.", "Of these, the runs added for a study of the band edges with spin–orbit coupling (methods run: r²SCAN, r²SCAN+SOC) used 4.1 vCPU-minutes.", "A calculation may also rest on runs that weren't added for it."]}}